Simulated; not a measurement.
{"material": "amorphous Al₀.₉Sc₀.₁O₁.₅ on Ge", "family": "amorphous insulators on silicon, germanium and other cubic channels", "design": {"channel": "Ge", "host": "Al", "guest": "Sc", "share": 0.1, "nitrogen": 0}, "what": "one periodic stack of amorphous Al₀.₉Sc₀.₁O₁.₅ and Ge(001), with two interfaces", "formula": "Al54Sc6Ge88O106", "method": "A stack is periodic, with two abrupt interfaces on Ge(001), and has no native oxide, interlayer, hydrogen or fixed charge. The insulator has just enough extra anions to take the electrons of the faces' cut bonds. The insulator was melted and quenched between the faces by the learned potential PET-MAD, with every mass set to 25 u, under restraints that keep the channel whole, its back bonds free of anions, the anions apart and the film unpolarised. Then r²SCAN relaxed it for up to about eight steps at one k-point, with the channel's inner planes held, and lined up the two sides by the potentials at their atoms. The insulator's edges are medians over 6 cells of the glass alone, which PET-MAD quenched and r²SCAN relaxed. They are from PBE0 with 1/ε∞ of exact exchange, in one snapshot of PET-MAD's zero-point and 300 K vibrations. The channel's edges are HSE06's at r²SCAN's lattice, with the valence edge raised as spin–orbit coupling raises r²SCAN's. The code is our DFT code, but for the channel's lattice and spin–orbit shift and the glass's ε∞, which are VASP's.", "check_against_measurements": {"summary": "This method failed its check, against internal photoemission from one group on 12 channels and photoemission from seven groups on silicon. Between channels, a change in the insulator's conduction edge over the channel's valence edge was 0.68 eV off (root mean square), where 0.5 was allowed and predicting no change gives 0.70. A change of insulator was 0.69 eV off for electrons, against 0.64, and 0.87 for holes, against 0.92. Without silica, both were about twice as far off as predicting no change. Against internal photoemission, the conduction edges of insulators other than silica lay 0.5 eV too low on silicon, on average, and 0.5 eV too high on germanium. Barriers for holes were 0.7 eV too high on average, and Al₂O₃'s and HfO₂'s on silicon 0.9 to 2.3 eV too high. Nine of the alloy channels weren't compared, SiGe among them. The channel's gap, which the barrier for electrons subtracts, is unchecked, as are the density, the permittivity and the bonds.", "properties": {}}, "caveats": ["The potential feels no long-range field, and it sets where the ions near the interface end up, and so the interface's dipole. Melting eight pairs again in r²SCAN moved their mean barriers by up to 0.7 eV, and the standard errors leave that out.", "A stack has a gap if r²SCAN gives it over 0.3 eV at its one k-point. The others are averaged in, and the mean is unsound if they are the majority.", "By our own rule, a cell is partly crystallised if its cations' strongest Bragg peak is over half a perfect crystal's. Glassy ones have 0.15 to 0.4 of it, and some lie between.", "The hybrid's gaps of these glasses can miss those of real films by about 2 eV either way. Silica's is 9.9 eV against a measured 8.9 (Afanas'ev and Stesmans, 2000)."], "against_photoemission": "This very pair wasn't compared. In the check's Al₂O₃ on Ge, the insulator's conduction edge over the channel's valence edge is 0.58 eV above one group's measured value, and the barrier for holes is 0.48 eV above what follows from that group's gap of the insulator. This design may miss by another amount.", "this_stack": {"electron_barrier_ev": 2.402, "hole_barrier_ev": 3.982, "r2scan_gap_at_one_k_point_ev": 0.09}, "mean_of_all_stacks": {"electron_barrier_ev": 2.637, "hole_barrier_ev": 3.746, "percent_with_a_gap": 90.0}, "partly_crystallised": false, "strongest_bragg_peak_of_the_cations": 0.2, "mean_atom_of_the_channel_faces": {"bonds_to_insulator_anions": 2.0, "bonds_to_insulator_cations": 0.062, "bonds_along_the_face": 0.0, "share_with_under_four_bonds": 0.062}, "largest_force_left_ev_angstrom": 0.192, "quench_ps": 13.8, "structure_from_learned_potential": {"lattice_angstrom": [[11.361, 0.0, 0.0], [0.0, 11.361, 0.0], [0.0, 0.0, 32.13]], "sites_fractional": [["Ge", 0.9931, 0.9929, 0.4449], ["Ge", 0.2752, 0.2768, 0.4358], ["Ge", 0.0027, 0.4811, 0.442], ["Ge", 0.3066, 0.785, 0.4502], ["Ge", 0.507, 0.0118, 0.4431], ["Ge", 0.7749, 0.2802, 0.4374], ["Ge", 0.4938, 0.4707, 0.4431], ["Ge", 0.795, 0.7678, 0.4439], ["Ge", 0.139, 0.3872, 0.394], ["Ge", 0.3846, 0.1305, 0.3964], ["Ge", 0.145, 0.8793, 0.4048], ["Ge", 0.39, 0.6296, 0.403], ["Ge", 0.6303, 0.3796, 0.394], ["Ge", 0.8821, 0.1273, 0.3986], ["Ge", 0.6419, 0.8807, 0.4027], ["Ge", 0.893, 0.6274, 0.3987], ["Ge", 0.0073, 0.2546, 0.3544], ["Ge", 0.2546, 0.0044, 0.3552], ["Ge", 0.0136, 0.757, 0.3561], ["Ge", 0.2613, 0.5152, 0.3538], ["Ge", 0.506, 0.2527, 0.3522], ["Ge", 0.755, 0.0034, 0.3547], ["Ge", 0.5107, 0.7559, 0.357], ["Ge", 0.7574, 0.5095, 0.3538], ["Ge", 0.125, 0.125, 0.3094], ["Ge", 0.375, 0.375, 0.3094], ["Ge", 0.125, 0.625, 0.3094], ["Ge", 0.375, 0.875, 0.3094], ["Ge", 0.625, 0.125, 0.3094], ["Ge", 0.875, 0.375, 0.3094], ["Ge", 0.625, 0.625, 0.3094], ["Ge", 0.875, 0.875, 0.3094], ["Ge", 0.0, 0.0, 0.2652], ["Ge", 0.25, 0.25, 0.2652], ["Ge", 0.0, 0.5, 0.2652], ["Ge", 0.25, 0.75, 0.2652], ["Ge", 0.5, 0.0, 0.2652], ["Ge", 0.75, 0.25, 0.2652], ["Ge", 0.5, 0.5, 0.2652], ["Ge", 0.75, 0.75, 0.2652], ["Ge", 0.125, 0.375, 0.221], ["Ge", 0.375, 0.125, 0.221], ["Ge", 0.125, 0.875, 0.221], ["Ge", 0.375, 0.625, 0.221], ["Ge", 0.625, 0.375, 0.221], ["Ge", 0.875, 0.125, 0.221], ["Ge", 0.625, 0.875, 0.221], ["Ge", 0.875, 0.625, 0.221], ["Ge", 0.0, 0.25, 0.1768], ["Ge", 0.25, 0.0, 0.1768], ["Ge", 0.0, 0.75, 0.1768], ["Ge", 0.25, 0.5, 0.1768], ["Ge", 0.5, 0.25, 0.1768], ["Ge", 0.75, 0.0, 0.1768], ["Ge", 0.5, 0.75, 0.1768], ["Ge", 0.75, 0.5, 0.1768], ["Ge", 0.125, 0.125, 0.1326], ["Ge", 0.375, 0.375, 0.1326], ["Ge", 0.125, 0.625, 0.1326], ["Ge", 0.375, 0.875, 0.1326], ["Ge", 0.625, 0.125, 0.1326], ["Ge", 0.875, 0.375, 0.1326], ["Ge", 0.625, 0.625, 0.1326], ["Ge", 0.875, 0.875, 0.1326], ["Ge", 0.9984, 0.0012, 0.0837], ["Ge", 0.2545, 0.2446, 0.0878], ["Ge", 0.9963, 0.5023, 0.0861], ["Ge", 0.2451, 0.7528, 0.089], ["Ge", 0.4999, 0.0021, 0.0896], ["Ge", 0.7548, 0.2515, 0.0867], ["Ge", 0.4948, 0.5002, 0.0878], ["Ge", 0.7544, 0.7516, 0.0873], ["Ge", 0.1365, 0.3781, 0.0471], ["Ge", 0.3772, 0.1152, 0.0423], ["Ge", 0.1318, 0.8704, 0.039], ["Ge", 0.3557, 0.6177, 0.0459], ["Ge", 0.6263, 0.3819, 0.0437], ["Ge", 0.866, 0.1213, 0.0384], ["Ge", 0.6303, 0.885, 0.0475], ["Ge", 0.8677, 0.6283, 0.0381], ["Ge", 0.0019, 0.2622, 0.0035], ["Ge", 0.2881, 0.962, 0.9925], ["Ge", 0.0282, 0.7242, 0.9922], ["Ge", 0.2479, 0.4907, 0.9919], ["Ge", 0.5244, 0.2299, 0.0026], ["Ge", 0.717, 0.0029, 0.9881], ["Ge", 0.4887, 0.7573, 0.0137], ["Ge", 0.6914, 0.5471, 0.9958], ["O", 0.6296, 0.1409, 0.5664], ["O", 0.5472, 0.3175, 0.7595], ["Sc", 0.1209, 0.4959, 0.6305], ["Al", 0.5299, 0.254, 0.5957], ["O", 0.5763, 0.7693, 0.5347], ["Al", 0.8354, 0.5419, 0.5824], ["O", 0.1208, 0.8906, 0.7256], ["O", 0.8992, 0.3663, 0.4496], ["O", 0.9241, 0.3838, 0.9815], ["Al", 0.7683, 0.603, 0.9034], ["Al", 0.1377, 0.2242, 0.6589], ["O", 0.8601, 0.2499, 0.62], ["O", 0.096, 0.5747, 0.9797], ["Al", 0.425, 0.8043, 0.5307], ["O", 0.8234, 0.4469, 0.5366], ["Al", 0.6247, 0.018, 0.7616], ["O", 0.4655, 0.1164, 0.9064], ["O", 0.419, 0.4878, 0.6973], ["O", 0.2181, 0.1013, 0.5471], ["O", 0.3843, 0.3668, 0.4614], ["O", 0.3985, 0.7204, 0.5807], ["Sc", 0.397, 0.1998, 0.7586], ["O", 0.5586, 0.5852, 0.6339], ["O", 0.2017, 0.5626, 0.7939], ["Sc", 0.6467, 0.2571, 0.7075], ["O", 0.9082, 0.6143, 0.838], ["O", 0.1749, 0.2067, 0.4684], ["O", 0.5848, 0.6607, 0.9868], ["O", 0.0497, 0.4921, 0.4938], ["Al", 0.0015, 0.253, 0.8269], ["Al", 0.7773, 0.4163, 0.8281], ["O", 0.6151, 0.8121, 0.6091], ["O", 0.5098, 0.8145, 0.8146], ["O", 0.8889, 0.9087, 0.7569], ["O", 0.4755, 0.3812, 0.6226], ["Al", 0.877, 0.6245, 0.7865], ["Al", 0.1712, 0.0483, 0.72], ["O", 0.896, 0.88, 0.4633], ["O", 0.4896, 0.6406, 0.8833], ["O", 0.6446, 0.2612, 0.6374], ["Al", 0.529, 0.6006, 0.6898], ["O", 0.2398, 0.3464, 0.6469], ["O", 0.648, 0.4742, 0.6947], ["Al", 0.7356, 0.735, 0.5372], ["O", 0.7725, 0.89, 0.5388], ["O", 0.2562, 0.0062, 0.9415], ["Al", 0.0098, 0.7603, 0.5951], ["O", 0.0754, 0.1251, 0.6179], ["O", 0.4003, 0.8536, 0.9817], ["Al", 0.3994, 0.1004, 0.6603], ["O", 0.9342, 0.9245, 0.8818], ["O", 0.5093, 0.3625, 0.8796], ["O", 0.0176, 0.8996, 0.568], ["O", 0.5017, 0.4719, 0.8123], ["O", 0.8647, 0.0888, 0.5692], ["Al", 0.8934, 0.0577, 0.7836], ["O", 0.0723, 0.7864, 0.8202], ["O", 0.5337, 0.7576, 0.6854], ["Al", 0.4077, 0.842, 0.6922], ["Al", 0.2548, 0.2022, 0.844], ["O", 0.72, 0.2762, 0.4884], ["Al", 0.5235, 0.7646, 0.7638], ["Al", 0.4426, 0.7679, 0.861], ["Sc", 0.3607, 0.938, 0.7998], ["O", 0.1107, 0.6216, 0.6809], ["O", 0.6537, 0.0972, 0.7166], ["Al", 0.4567, 0.4642, 0.7572], ["O", 0.4422, 0.9507, 0.5501], ["O", 0.7929, 0.7562, 0.8995], ["O", 0.775, 0.4627, 0.6245], ["O", 0.7405, 0.0627, 0.7944], ["Al", 0.3439, 0.0134, 0.8976], ["O", 0.0266, 0.2669, 0.5428], ["Al", 0.978, 0.4175, 0.5338], ["Al", 0.7778, 0.8236, 0.7307], ["O", 0.9956, 0.4823, 0.5855], ["Sc", 0.6204, 0.9475, 0.5689], ["Al", 0.3337, 0.0376, 0.5723], ["O", 0.9271, 0.3833, 0.8424], ["O", 0.2804, 0.0446, 0.8489], ["O", 0.8478, 0.9874, 0.9589], ["Al", 0.7971, 0.9118, 0.9131], ["Sc", 0.98, 0.7461, 0.8825], ["O", 0.322, 0.3735, 0.7559], ["Al", 0.0089, 0.0351, 0.8578], ["O", 0.4456, 0.306, 0.9645], ["O", 0.9947, 0.6747, 0.7539], ["O", 0.6401, 0.8673, 0.7512], ["Al", 0.43, 0.2694, 0.9129], ["O", 0.8778, 0.6929, 0.5771], ["Al", 0.134, 0.781, 0.6835], ["Al", 0.1905, 0.4185, 0.779], ["O", 0.7013, 0.517, 0.8614], ["O", 0.3034, 0.745, 0.5028], ["O", 0.3882, 0.8373, 0.7457], ["Al", 0.7416, 0.1467, 0.6098], ["Al", 0.8732, 0.3742, 0.6568], ["O", 0.5218, 0.6136, 0.7475], ["Al", 0.6229, 0.4422, 0.6377], ["Al", 0.0322, 0.8571, 0.7745], ["Al", 0.0047, 0.5057, 0.8687], ["O", 0.0924, 0.2058, 0.9634], ["O", 0.019, 0.7777, 0.9427], ["O", 0.5739, 0.3386, 0.5475], ["O", 0.0628, 0.4157, 0.743], ["Al", 0.5264, 0.3191, 0.8233], ["O", 0.6979, 0.0299, 0.8806], ["O", 0.4536, 0.9032, 0.8899], ["O", 0.5827, 0.5101, 0.4846], ["O", 0.4898, 0.0548, 0.7824], ["O", 0.284, 0.7833, 0.6648], ["O", 0.8929, 0.1387, 0.8444], ["O", 0.2508, 0.9236, 0.5991], ["Al", 0.1042, 0.9715, 0.6084], ["O", 0.152, 0.2994, 0.8139], ["O", 0.8329, 0.2987, 0.7043], ["O", 0.7767, 0.6846, 0.4884], ["O", 0.4356, 0.2282, 0.69], ["O", 0.6863, 0.2813, 0.8318], ["O", 0.6478, 0.9142, 0.9452], ["O", 0.4188, 0.8941, 0.4643], ["O", 0.4713, 0.9665, 0.6687], ["O", 0.1464, 0.678, 0.5992], ["Al", 0.7654, 0.5272, 0.7256], ["O", 0.2699, 0.0705, 0.7597], ["Al", 0.6661, 0.4569, 0.5261], ["O", 0.2446, 0.0876, 0.6713], ["Al", 0.024, 0.5561, 0.7202], ["O", 0.2793, 0.2601, 0.8965], ["Al", 0.3834, 0.3653, 0.6669], ["O", 0.9192, 0.5605, 0.9127], ["O", 0.0897, 0.1678, 0.8704], ["Al", 0.6369, 0.8862, 0.6572], ["O", 0.3928, 0.2399, 0.8205], ["O", 0.4131, 0.1411, 0.6059], ["Al", 0.541, 0.5122, 0.8646], ["O", 0.0718, 0.4006, 0.9083], ["O", 0.6828, 0.0132, 0.6263], ["O", 0.892, 0.5164, 0.6937], ["O", 0.6242, 0.1308, 0.9762], ["O", 0.5528, 0.0959, 0.486], ["O", 0.115, 0.6154, 0.8725], ["O", 0.0748, 0.1724, 0.7079], ["Al", 0.5538, 0.6812, 0.5904], ["Al", 0.5687, 0.9982, 0.9092], ["O", 0.0304, 0.3546, 0.6578], ["O", 0.943, 0.2093, 0.7751], ["O", 0.7096, 0.5186, 0.9437], ["O", 0.0325, 0.0046, 0.803], ["Al", 0.1853, 0.679, 0.8291], ["Al", 0.1324, 0.2596, 0.9157], ["Al", 0.6124, 0.2072, 0.5167], ["Al", 0.9764, 0.2837, 0.7287], ["Al", 0.1164, 0.1592, 0.5142], ["Al", 0.0005, 0.4787, 0.9497], ["O", 0.0042, 0.0479, 0.4992], ["O", 0.7702, 0.6744, 0.7484], ["O", 0.6765, 0.5909, 0.5622], ["O", 0.3011, 0.7787, 0.8381], ["Al", 0.7383, 0.1343, 0.8433], ["O", 0.769, 0.8413, 0.6788], ["Al", 0.9649, 0.1936, 0.587], ["O", 0.8041, 0.4779, 0.7772], ["Al", 0.9056, 0.9686, 0.5376], ["Al", 0.2744, 0.7676, 0.6084], ["O", 0.0539, 0.8509, 0.6421]]}, "structure_after_r2scan": {"lattice_angstrom": [[11.361, 0.0, 0.0], [0.0, 11.361, 0.0], [0.0, 0.0, 32.13]], "sites_fractional": [["Ge", 0.9795, 0.9898, 0.445], ["Ge", 0.2664, 0.2729, 0.4345], ["Ge", 0.9903, 0.4767, 0.4435], ["Ge", 0.292, 0.7779, 0.4471], ["Ge", 0.4946, 0.0004, 0.4403], ["Ge", 0.7621, 0.2803, 0.4376], ["Ge", 0.4812, 0.468, 0.4417], ["Ge", 0.7834, 0.7676, 0.4454], ["Ge", 0.1293, 0.3859, 0.3945], ["Ge", 0.3769, 0.1267, 0.3956], ["Ge", 0.1328, 0.8776, 0.4047], ["Ge", 0.3805, 0.6261, 0.4015], ["Ge", 0.6226, 0.3812, 0.3933], ["Ge", 0.8714, 0.1258, 0.3993], ["Ge", 0.6348, 0.8769, 0.4018], ["Ge", 0.887, 0.6288, 0.4003], ["Ge", 0.0016, 0.2511, 0.3546], ["Ge", 0.2485, 0.0003, 0.3544], ["Ge", 0.0084, 0.7533, 0.3555], ["Ge", 0.2552, 0.51, 0.353], ["Ge", 0.5021, 0.2494, 0.3518], ["Ge", 0.7509, 0.9999, 0.3541], ["Ge", 0.5059, 0.7509, 0.3561], ["Ge", 0.755, 0.5084, 0.3538], ["Ge", 0.125, 0.125, 0.3094], ["Ge", 0.375, 0.375, 0.3094], ["Ge", 0.125, 0.625, 0.3094], ["Ge", 0.375, 0.875, 0.3094], ["Ge", 0.625, 0.125, 0.3094], ["Ge", 0.875, 0.375, 0.3094], ["Ge", 0.625, 0.625, 0.3094], ["Ge", 0.875, 0.875, 0.3094], ["Ge", 0.0, 0.0, 0.2652], ["Ge", 0.25, 0.25, 0.2652], ["Ge", 0.0, 0.5, 0.2652], ["Ge", 0.25, 0.75, 0.2652], ["Ge", 0.5, 0.0, 0.2652], ["Ge", 0.75, 0.25, 0.2652], ["Ge", 0.5, 0.5, 0.2652], ["Ge", 0.75, 0.75, 0.2652], ["Ge", 0.125, 0.375, 0.221], ["Ge", 0.375, 0.125, 0.221], ["Ge", 0.125, 0.875, 0.221], ["Ge", 0.375, 0.625, 0.221], ["Ge", 0.625, 0.375, 0.221], ["Ge", 0.875, 0.125, 0.221], ["Ge", 0.625, 0.875, 0.221], ["Ge", 0.875, 0.625, 0.221], ["Ge", 0.0, 0.25, 0.1768], ["Ge", 0.25, 0.0, 0.1768], ["Ge", 0.0, 0.75, 0.1768], ["Ge", 0.25, 0.5, 0.1768], ["Ge", 0.5, 0.25, 0.1768], ["Ge", 0.75, 0.0, 0.1768], ["Ge", 0.5, 0.75, 0.1768], ["Ge", 0.75, 0.5, 0.1768], ["Ge", 0.125, 0.125, 0.1326], ["Ge", 0.375, 0.375, 0.1326], ["Ge", 0.125, 0.625, 0.1326], ["Ge", 0.375, 0.875, 0.1326], ["Ge", 0.625, 0.125, 0.1326], ["Ge", 0.875, 0.375, 0.1326], ["Ge", 0.625, 0.625, 0.1326], ["Ge", 0.875, 0.875, 0.1326], ["Ge", 0.0025, 0.9933, 0.085], ["Ge", 0.252, 0.2438, 0.0878], ["Ge", 0.9952, 0.5001, 0.0858], ["Ge", 0.2459, 0.7493, 0.0888], ["Ge", 0.4954, 0.0053, 0.0901], ["Ge", 0.7489, 0.2529, 0.0867], ["Ge", 0.4931, 0.4995, 0.088], ["Ge", 0.7551, 0.7502, 0.0873], ["Ge", 0.1304, 0.3724, 0.0464], ["Ge", 0.367, 0.1099, 0.0414], ["Ge", 0.1246, 0.8588, 0.038], ["Ge", 0.3484, 0.6078, 0.0452], ["Ge", 0.6158, 0.376, 0.0424], ["Ge", 0.873, 0.1223, 0.0435], ["Ge", 0.622, 0.8808, 0.0497], ["Ge", 0.8621, 0.6204, 0.0376], ["Ge", 0.9949, 0.256, 0.0027], ["Ge", 0.2782, 0.9511, 0.9932], ["Ge", 0.015, 0.7132, 0.9914], ["Ge", 0.2352, 0.4859, 0.9879], ["Ge", 0.5115, 0.223, 0.0023], ["Ge", 0.6818, 0.9813, 0.9851], ["Ge", 0.4814, 0.7497, 0.0158], ["Ge", 0.6847, 0.5399, 0.9968], ["O", 0.6029, 0.1249, 0.5637], ["O", 0.5168, 0.2931, 0.7575], ["Sc", 0.09, 0.4761, 0.6292], ["Al", 0.5026, 0.2356, 0.5933], ["O", 0.5523, 0.7519, 0.5348], ["Al", 0.8045, 0.5258, 0.5817], ["O", 0.0875, 0.8697, 0.7224], ["O", 0.8872, 0.361, 0.4536], ["O", 0.9125, 0.3753, 0.9825], ["Al", 0.7429, 0.5848, 0.9022], ["Al", 0.1068, 0.2031, 0.6556], ["O", 0.8342, 0.2332, 0.6157], ["O", 0.0825, 0.5636, 0.9773], ["Al", 0.4015, 0.7863, 0.5297], ["O", 0.7988, 0.4331, 0.5358], ["Al", 0.5938, 0.9977, 0.7594], ["O", 0.4406, 0.0915, 0.9048], ["O", 0.3855, 0.4626, 0.6952], ["O", 0.2008, 0.0969, 0.5452], ["O", 0.3775, 0.3592, 0.46], ["O", 0.371, 0.7034, 0.5789], ["Sc", 0.3658, 0.1765, 0.7563], ["O", 0.5278, 0.5674, 0.6328], ["O", 0.1689, 0.5395, 0.7924], ["Sc", 0.6159, 0.2356, 0.7043], ["O", 0.8752, 0.5945, 0.8371], ["O", 0.1632, 0.2124, 0.4683], ["O", 0.5903, 0.6644, 0.9901], ["O", 0.0309, 0.4913, 0.496], ["Al", 0.9724, 0.2333, 0.8239], ["Al", 0.7482, 0.3961, 0.827], ["O", 0.5784, 0.8, 0.6099], ["O", 0.4738, 0.7861, 0.8089], ["O", 0.8569, 0.8871, 0.7549], ["O", 0.4469, 0.3605, 0.6208], ["Al", 0.8435, 0.6049, 0.7853], ["Al", 0.1405, 0.0266, 0.7169], ["O", 0.8763, 0.8865, 0.47], ["O", 0.4575, 0.6175, 0.8804], ["O", 0.6181, 0.2433, 0.6345], ["Al", 0.4937, 0.5754, 0.6886], ["O", 0.2091, 0.3236, 0.6445], ["O", 0.6159, 0.4515, 0.6931], ["Al", 0.7115, 0.717, 0.5364], ["O", 0.7453, 0.8723, 0.5387], ["O", 0.2385, 0.9838, 0.9418], ["Al", 0.9811, 0.744, 0.5905], ["O", 0.0447, 0.1065, 0.6142], ["O", 0.3942, 0.8473, 0.9838], ["Al", 0.3709, 0.0787, 0.6578], ["O", 0.9099, 0.908, 0.8817], ["O", 0.4823, 0.3389, 0.8773], ["O", 0.9893, 0.8824, 0.5629], ["O", 0.4733, 0.4475, 0.8105], ["O", 0.8381, 0.0753, 0.5619], ["Al", 0.8647, 0.0364, 0.78], ["O", 0.0399, 0.7661, 0.818], ["O", 0.4957, 0.7309, 0.6892], ["Al", 0.3739, 0.8217, 0.6888], ["Al", 0.2268, 0.1802, 0.842], ["O", 0.6901, 0.2802, 0.487], ["Al", 0.4886, 0.7422, 0.7567], ["Al", 0.4108, 0.7421, 0.856], ["Sc", 0.3291, 0.9148, 0.7968], ["O", 0.0766, 0.6033, 0.6788], ["O", 0.6207, 0.075, 0.7138], ["Al", 0.4263, 0.4393, 0.7556], ["O", 0.4165, 0.9335, 0.5478], ["O", 0.7678, 0.7391, 0.8992], ["O", 0.7454, 0.4451, 0.6236], ["O", 0.7119, 0.0433, 0.7915], ["Al", 0.3163, 0.9902, 0.8956], ["O", 0.0063, 0.2597, 0.5414], ["Al", 0.9535, 0.4083, 0.5326], ["Al", 0.7444, 0.8027, 0.7288], ["O", 0.9651, 0.4679, 0.5858], ["Sc", 0.5946, 0.9304, 0.5667], ["Al", 0.3082, 0.0208, 0.5696], ["O", 0.8992, 0.3637, 0.8407], ["O", 0.2501, 0.0227, 0.8475], ["O", 0.8176, 0.968, 0.9598], ["Al", 0.7731, 0.8951, 0.9119], ["Sc", 0.9542, 0.7283, 0.8817], ["O", 0.2918, 0.3498, 0.7546], ["Al", 0.9818, 0.0158, 0.8551], ["O", 0.431, 0.2865, 0.9619], ["O", 0.962, 0.6542, 0.7529], ["O", 0.6081, 0.8479, 0.7494], ["Al", 0.4064, 0.2452, 0.911], ["O", 0.8477, 0.6764, 0.5756], ["Al", 0.1005, 0.7628, 0.6793], ["Al", 0.1597, 0.3961, 0.7765], ["O", 0.673, 0.4948, 0.8615], ["O", 0.2842, 0.7339, 0.4992], ["O", 0.3498, 0.8202, 0.7421], ["Al", 0.7164, 0.1329, 0.6053], ["Al", 0.8432, 0.3538, 0.6543], ["O", 0.4886, 0.5859, 0.7465], ["Al", 0.593, 0.4239, 0.6356], ["Al", 0.0001, 0.8335, 0.7715], ["Al", 0.9755, 0.4867, 0.8667], ["O", 0.0768, 0.193, 0.9623], ["O", 0.9989, 0.7632, 0.9417], ["O", 0.5473, 0.3228, 0.546], ["O", 0.0325, 0.3946, 0.7408], ["Al", 0.498, 0.2954, 0.8208], ["O", 0.6734, 0.0073, 0.8772], ["O", 0.4249, 0.8794, 0.8846], ["O", 0.5619, 0.5075, 0.4851], ["O", 0.4589, 0.0322, 0.7806], ["O", 0.2507, 0.7665, 0.6608], ["O", 0.8655, 0.1199, 0.8424], ["O", 0.22, 0.907, 0.5946], ["Al", 0.0727, 0.9538, 0.604], ["O", 0.1234, 0.2773, 0.8118], ["O", 0.8028, 0.2747, 0.7011], ["O", 0.7593, 0.6753, 0.4872], ["O", 0.4058, 0.2059, 0.6877], ["O", 0.6587, 0.2604, 0.8298], ["O", 0.6157, 0.9, 0.9423], ["O", 0.4046, 0.8843, 0.4607], ["O", 0.4459, 0.9453, 0.6667], ["O", 0.1165, 0.6613, 0.596], ["Al", 0.7323, 0.5064, 0.7243], ["O", 0.2369, 0.0504, 0.7574], ["Al", 0.6432, 0.4367, 0.5233], ["O", 0.2164, 0.0647, 0.6686], ["Al", 0.992, 0.5363, 0.7186], ["O", 0.2548, 0.2375, 0.8947], ["Al", 0.3527, 0.342, 0.664], ["O", 0.895, 0.5444, 0.9118], ["O", 0.062, 0.1488, 0.8688], ["Al", 0.6108, 0.8826, 0.655], ["O", 0.3649, 0.2154, 0.8185], ["O", 0.3893, 0.1204, 0.6042], ["Al", 0.5121, 0.4891, 0.8625], ["O", 0.0471, 0.3837, 0.9065], ["O", 0.6616, 1.0, 0.6232], ["O", 0.8598, 0.4945, 0.6932], ["O", 0.621, 0.1261, 0.9802], ["O", 0.5431, 0.0794, 0.4839], ["O", 0.0853, 0.5967, 0.8704], ["O", 0.0451, 0.151, 0.7047], ["Al", 0.5274, 0.6657, 0.5898], ["Al", 0.5408, 0.9718, 0.9026], ["O", 0.0004, 0.3353, 0.6569], ["O", 0.9145, 0.1887, 0.7722], ["O", 0.6882, 0.506, 0.9446], ["O", 0.0016, 0.9829, 0.8007], ["Al", 0.1526, 0.6583, 0.8262], ["Al", 0.1074, 0.242, 0.9129], ["Al", 0.5907, 0.1948, 0.5144], ["Al", 0.9468, 0.2627, 0.7253], ["Al", 0.1018, 0.1583, 0.5125], ["Al", 0.9833, 0.4678, 0.948], ["O", 0.9938, 0.0473, 0.4975], ["O", 0.7376, 0.6539, 0.7467], ["O", 0.6506, 0.5744, 0.5619], ["O", 0.2672, 0.7582, 0.8358], ["Al", 0.712, 0.1142, 0.8403], ["O", 0.7351, 0.8246, 0.6773], ["Al", 0.9378, 0.1772, 0.5819], ["O", 0.7716, 0.4581, 0.7762], ["Al", 0.8793, 0.9511, 0.53], ["Al", 0.2436, 0.751, 0.6044], ["O", 0.0224, 0.8341, 0.6378]]}, "definitions": "The barrier for holes is the channel's valence edge less the insulator's, and that for electrons is the insulator's conduction edge less the channel's. By our own rule, the glass's valence edge passes over one filled level for every 20 anions, which in oxides usually puts it 0.2 to 0.7 eV under the highest, and with nitrogen can put it further. Its conduction edge passes over up to as many empty levels that are spread over fewer than ten atoms.", "run_times": ["r²SCAN and HSE06 on the channel's crystal in our DFT code (8 atoms): 44 s on 16 vCPUs (Intel Xeon).", "melt, quench and vibrations of the glass with PET-MAD, 6 runs (125 atoms): 1,288 to 2,532 s each on 4 vCPUs (AMD EPYC, Intel Xeon).", "r²SCAN relaxation of the glass in our DFT code, 6 runs (125 atoms): 91 to 264 s each on 16 vCPUs (AMD EPYC).", "levels of the glass in our DFT code, once with HSE06 and twice with dielectric-dependent PBE0, 6 runs (125 atoms): 146 to 462 s each on 16 vCPUs (AMD EPYC, Intel Xeon).", "melt and quench of the insulator on the channel with PET-MAD, 10 runs (254 atoms): 1,307 to 1,928 s each on 16 vCPUs (AMD EPYC).", "r²SCAN relaxation of the stack in our DFT code, 10 runs (254 atoms): 185 to 404 s each on 16 vCPUs (AMD EPYC, Intel Xeon)."]}